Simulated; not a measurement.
{"formula": "TaNiRh2", "space_group": "P4/mmm", "property": "Bader charges", "method": {"name": "r²SCAN, with Bader's analysis of the density", "program": "our DFT code", "known_error": "In our tests on over 100 crystals, our DFT code's and VASP's mean charges of an element differed by 0.01 e in the median, and by about 0.3 e at most, in perchlorates, where our DFT code's match a calculation with all the electrons."}, "notes": ["A Bader charge is not an oxidation state: in a salt it's usually smaller, and in an alloy it also counts how the atoms share the space.", "Our own script averages the atoms' charges, and gives any maximum of the density on a bond between two like atoms of a non-metal or metalloid to those atoms.", "Electrons between the atoms, as in an electride, count as an atom's unless the density has a maximum there.", "The values leave out spin–orbit coupling.", "The remaining notes are on the crystal's structure and ground state.", "r²SCAN can give a metal moments that are too large, or that the real one lacks, and can choose the wrong order."], "structure": {"cell": {"a": 3.861, "c": 3.682}, "sites": [["Ta", "1a", 0, 0, 0], ["Ni", "1c", 0.5, 0.5, 0], ["Rh", "2e", 0, 0.5, 0.5]], "relaxed_in": "r²SCAN", "starting_structure": "a calculated one from the Alexandria database"}, "values": {"mean_charges_e": {"Ta": 1.53, "Ni": -0.16, "Rh": -0.69}, "mean_basin_volumes_Å3": {"Ta": 12.2, "Ni": 11.5, "Rh": 15.6}}, "ground_state": {"method": "r²SCAN", "program": "our DFT code", "energy_above_hull_meV_per_atom": 0, "magnetic_order": "ferromagnetic"}, "run_times": {"this_property": ["Our DFT code, r²SCAN single point with Bader charges (4 atoms, 4,050 k-points, spin-polarised): 65 s on 4 vCPUs (AMD EPYC)."]}}